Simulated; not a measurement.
{"formula": "KLaF4", "space_group": "Pnma", "property": "band gap", "method": {"name": "HSE06, without phonons or spin–orbit coupling, but for the values that name the coupling", "program": "dft"}, "notes": ["HSE06's band edges were sought on its k-mesh, at points where the ground state's bands lie at or near their edges, and where its own levels pointed to a narrower gap. So a place that symmetry doesn't fix is usually taken from those bands, and is only rough.", "Coordinates of k are in the reciprocal axes of the conventional cell."], "structure": {"cell": {"a": 6.315, "b": 3.841, "c": 15.616}, "sites": [["K", "4c", 0.2223, 0.25, 0.2022], ["La", "4c", 0.2516, 0.25, 0.9373], ["F", "4c", 0.0053, 0.25, 0.06], ["F", "4c", 0.0872, 0.25, 0.8029], ["F", "4c", 0.1021, 0.25, 0.3632], ["F", "4c", 0.1379, 0.25, 0.5372]], "relaxed_in": "r²SCAN", "starting_structure": "a calculated one from the Materials Project"}, "values": {"band_gap_eV": 9.36, "gap_type": "indirect", "valence_top_at": "near k = (0, 0.24, 0)", "conduction_bottom_at": "Γ", "least_direct_gap_eV": 9.41, "least_direct_gap_at": "Γ", "band_gap_with_spin_orbit_eV": 9.33}, "ground_state": {"method": "r²SCAN", "program": "dft", "energy_above_hull_meV_per_atom": 0, "band_gap_eV": 7.19, "magnetic_order": "none"}, "notes_on_the_results": {"notes": ["The gap with spin–orbit coupling is HSE06's, less the 0.03 eV that the coupling takes from the gap in r²SCAN on this structure."], "on_the_method": {"known_error": "In our tests on 19 halides to which it gave over 6 eV, HSE06 was 2 eV narrower than the measured gap on average."}}, "run_times": {"this_property": ["HSE06 single point with band energies (24 atoms, 18 k-points, bands at 8 k-points): 51 s on 16 vCPUs (Intel Xeon).", "r²SCAN+SOC single point with band energies (24 atoms, 24 k-points, with a search for the band edges over many further k-points): 21 s on 16 vCPUs (AMD EPYC).", "Together these used 19 vCPU-minutes.", "Of these, the runs added for a study of the band edges with spin–orbit coupling (methods run: r²SCAN+SOC) used 5.6 vCPU-minutes.", "A calculation may also rest on runs that weren't added for it."]}}